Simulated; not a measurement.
{"property": "binding of a point defect to a dislocation", "host": "InP", "host_structure": "zinc-blende", "dislocation": "30° Shockley partial", "burgers_vector": "1/6⟨112⟩, 2.41 Å long", "line": "⟨110⟩", "glide_plane": "{111}", "core": "P core", "form": "glide set, with its core atoms paired along the line", "defect": "interstitial H", "series": ["Interstitials at the 30° Shockley partial (P core) in InP, by defect", "Interstitial H at the dislocations of InP, by dislocation"], "definition": "The defect's energy in the perfect crystal less that at its best place found at the core, each over the same cell without it, so that a positive value means attraction. The defect is defined by the atoms added and removed, and may take any shape. The main value has the Fermi level at the middle of each method's own gap, and on each side the charge that HSE06 makes stable there, among those found. The cores' own bands keep their filling.", "cell": "A periodic cell of 576 atoms, 16.7 Å long along the line, has two straight dislocations of opposite sign, joined by a ribbon of intrinsic stacking fault. Each lies 20 Å from the nearest other, and the cell was strained to cancel its mean stress, except along the line. The two cores are chemically unlike, and can carry opposite charges, which shifts each one's electrostatic potential. One dislocation takes the defect.", "method": "Plane-wave PAW DFT in our DFT code, at 0 K, with no vibrations or spin–orbit coupling. Every run has a cutoff of 330 eV (the middle of its fade, and below the program's default for many elements) and Gaussian smearing of 0.01 eV. r²SCAN relaxed the structures, at its own lattice. The values in HSE06 and a dielectric-dependent r²SCAN hybrid (10.3% exact exchange, which is 1/ε∞ in r²SCAN) are single points on those. Each supercell's energy follows our DFT code's search for lower electronic states, magnetic ones included. The reference is a perfect supercell of 576 atoms with the same length along the line. Forces are under 0.02 eV/Å, at the k-point (¼, ¼, ¼). Charged cells have Kumagai and Oba's correction, with r²SCAN's static permittivity (a mean of 12.7), and the two cells are aligned by the potential at the atoms farthest from the cores. A charge counts only where our own test finds its carriers bound to the defect, and not spread through the cell or along a core. A carrier that only a hybrid's own relaxation would trap is missed.", "search": "At the core the learned potential PET-MAD made 96 relaxations, from unlike hollows and other places and from random leaps. At each charge of the main search another learned potential relaxed 76 starts. DFT relaxed 16 structures: the lowest of those, and at other charges its own lowest. The perfect crystal was searched likewise, with 10 in DFT.", "known_errors": "This kind of calculation missed its small check against measurements. In Si, r²SCAN binds neutral O 44% and neutral B 90% more strongly than measured, and neutral Au 53% more weakly, though measurements average over sites. A weaker check of sites, mostly against images of nitride alloys, passed with 9 of 10: in eight cases in GaN, AlN and diamond (four from one experiment) r²SCAN puts the solute on the observed side of the core, as its size alone would, and in GaN it picks the dislocation that gathers more Al, but not the one that gathers more Mg. Binding energies in other hosts, and the charge levels, are unchecked. In 15 repeats, a cell with 1.8 times the atoms changed r²SCAN's binding by 0.025 eV (3%) on average, and by up to 0.08 eV (20%) for a charged dopant in GaAs. In 5, a longer line changed it by 0.016 eV (1%) on average. In 29 random cases, two searches from different seeds, one twice as wide and neither with exchanges of atoms, gave main values within 0.05 eV in 25. For a vacancy and an interstitial in SiC they differed by 0.6 and 0.7 eV (19 and 66%). In 6 cases the energy at some charge differed by over 0.1 eV, so the other charges and the levels are less sure. On 67 bindings in 14 semiconductors, r²SCAN in VASP differed by 0.024 eV (2%) on average, and at most by 0.18 eV (43%), for Cu in InP. That leaves out five in which VASP ended in another spin state, and those in which it gave no value. In 58 tests of r²SCAN, PBEsol and RPBE on small cells, these settings gave forces within 0.5% of those at 600 eV with the default cores.", "doubts": ["A charged defect's binding here includes the electrostatic potential of a charged line, which depends on the distance to the other core, and in a real crystal on its screening."], "charge": {"at_the_core": -1, "in_the_perfect_crystal": 1}, "binding_energy_eV": {"r²SCAN": 0.91, "HSE06": 0.68, "dielectric-dependent r²SCAN hybrid": 0.88}, "agreement": "All find attraction. They span 0.23 eV, or 28% of their mean size.", "by_charge": {"+3": {"r²SCAN at the core": "changes the other dislocation's bonds, probably by passing carriers to it", "r²SCAN in the perfect crystal": "leaves holes in a band"}, "+1": {"r²SCAN at the core": "1 P at 1.42 Å, 0.0 μB", "r²SCAN in the perfect crystal": "1 P at 1.42 Å, 0.0 μB", "binding_eV": {"r²SCAN": 0.27, "HSE06": 0.28}}, "0": {"r²SCAN at the core": "1 P at 1.41 Å, 1.0 μB, and metastable, as freeing carriers to a band gains 0.57 eV", "r²SCAN in the perfect crystal": "1 P at 1.46 Å, 1.0 μB, and metastable, as freeing carriers to a band gains 0.29 eV"}, "−1": {"r²SCAN at the core": "1 P at 1.42 Å, 0.0 μB", "r²SCAN in the perfect crystal": "4 In at 2.06–2.51 Å, 0.0 μB", "binding_eV": {"r²SCAN": 1.95, "HSE06": 1.98}}}, "charge_levels": {"about": "Transitions between the charges that count, in eV above the perfect crystal's valence edge, so with no shallow, hydrogen-like ones. HSE06 has only the charges that r²SCAN makes stable in or near its gap, at the core or in the crystal. The core's are given only within the window in which the clean core stays neutral, as judged by the clean array's bands and by opening a bond to trap two carriers.", "r²SCAN": {"crystal's_gap": 1.03, "in_the_perfect_crystal": "none found", "window": [0.49, 0.99], "at_the_core": "none found", "binding_eV_with_the_Fermi_level_at_the_window's_ends": [0.86, 1.86]}, "HSE06": {"crystal's_gap": 1.36, "in_the_perfect_crystal": {"+1/−1": 1.33}, "window": [0.55, 1.29], "at_the_core": "none found", "binding_eV_with_the_Fermi_level_at_the_window's_ends": [0.42, 1.9]}}, "by_place": {"about": "r²SCAN's binding at each unlike place that it relaxed, with the charge +1 there and in the perfect crystal. It leaves out 2 where the defect didn't hold that charge or the other dislocation changed, which may be lower.", "columns": ["x from the core's middle (Å)", "y", "the clean site's volume (% over the crystal's)", "nearest atoms", "binding (eV)"], "rows": [[-0.9, 0.4, -0.4, "1 P at 1.42 Å", 0.27], [1.4, 2.9, 4.3, "1 P at 1.43 Å", 0.21], [1.4, 3.0, 2.5, "1 P at 1.43 Å", 0.21], [-1.1, 3.2, 1.9, "1 P at 1.43 Å", 0.17]]}, "structures_in_r²SCAN": {"about": "Of the main states. Atoms are given in Å from the guest, with z along the line, and at the core y normal to {111}. The crystal's nearest neighbours are 2.56 Å apart. An interstitial's clean site is the six nearest atoms of the clean cell. A Löwdin charge depends on its basis, and suits only a comparison of the two places.", "clean_core": {"period_ang": 8.35, "in_8.35_ang_of_line": {"rings_of_3_4_5_or_7_atoms": {"5": 3}, "atoms_without_their_four_usual_neighbours": {"P bonded to 3 In and 1 P": 2}}, "shortest_and_longest_bonds_ang": {"In–P": [2.51, 2.68], "P–P": [2.24, 2.24]}, "least_and_greatest_bond_angle_deg": [89, 127]}, "at_the_core": {"ang_from_the_core's_middle": 0.8, "side": "level with its middle", "clean_site's_Voronoi_volume_percent_over_the_crystal's": 0.7, "electron's_potential_energy_at_the_clean_site_over_the_far_atoms'_eV": -0.35, "nearest_atoms": "1 P at 1.42 Å", "host_atoms_that_moved_over_0.3_bonds": 1, "Lowdin_charge_e": 0.04, "moment_added_to_the_cell_muB": 0.0, "charge_correction_eV": 0.06, "atoms": ["H 0.00 0.00 0.00", "P 0.30 -0.01 1.39", "In -1.78 1.00 -2.13", "In -1.90 1.07 2.10", "In 0.31 -2.54 1.65", "In 2.60 1.04 1.24", "P -3.06 0.19 -0.04", "P 0.17 0.03 -3.40", "In 0.29 -2.35 -2.60", "P 1.46 -3.27 -0.51", "P 3.71 0.16 -0.88", "In 2.43 0.98 -2.98", "In -3.24 -2.38 -0.20", "P -1.51 3.54 -1.68", "P 2.25 3.55 0.79", "P -2.10 -3.30 1.88", "P -2.08 -3.27 -2.31", "In 3.84 -2.38 -0.67"]}, "in_the_perfect_crystal": {"nearest_atoms": "1 P at 1.42 Å", "host_atoms_that_moved_over_0.3_bonds": 0, "Lowdin_charge_e": -0.02, "moment_added_to_the_cell_muB": 0.0, "charge_correction_eV": 0.06, "atoms": ["H 0.00 0.00 0.00", "P 0.66 -0.46 -1.17", "In -1.03 0.73 1.73", "In 0.49 -3.02 -0.90", "In 3.02 0.55 -0.90", "In -0.77 0.55 -3.07", "P 0.50 -0.35 3.38", "P -3.23 -0.35 1.24", "P -0.74 3.16 1.24", "P 1.69 -3.75 1.23", "P 4.10 -0.34 1.23", "P -1.95 -3.75 -0.87", "P 2.89 3.09 -0.87", "P -3.16 -0.34 -2.95", "P -0.73 3.09 -2.95", "In 0.46 -2.93 3.31", "In 2.91 0.55 3.31", "In -3.14 -2.93 1.24", "In 1.71 3.94 1.24", "In -4.37 0.55 -0.88", "In -1.97 3.94 -0.89"]}}, "run_times": ["r²SCAN relaxation of the host alone in the dipole's cell, with a search for lower electronic states, in our DFT code (576 atoms): 53 s on one H100.", "a search of a defect's sites and shapes, with the learned potential PET-MAD, 2 runs (576 atoms): 262 to 550 s each on 16 vCPUs (AMD EPYC, Intel Xeon).", "r²SCAN relaxation of the defect in the dipole's cell, with a search for lower electronic states, in our DFT code, 16 runs (577 atoms): 54 to 198 s each on one H100.", "relaxations with a learned potential, and not DFT, 10 runs (577 atoms): 15 to 25 s each on one shared H100.", "r²SCAN relaxation of the host after the guest has left, in the dipole's cell, with a search for lower electronic states, in our DFT code (576 atoms): 82 s on one H100.", "HSE06 single point of the defect in the dipole's cell, with a search for lower electronic states, in our DFT code, 2 runs (577 atoms): 126 to 128 s each on one H100.", "HSE06 single point of the host alone in the dipole's cell, with a search for lower electronic states, in our DFT code (576 atoms): 116 s on one H100.", "r²SCAN relaxation of carriers that the clean core traps, in the dipole's cell, with a search for lower electronic states, in our DFT code, 2 runs (576 atoms): 64 to 370 s each on one H200.", "HSE06 single point of carriers that the clean core traps, in the dipole's cell, with a search for lower electronic states, in our DFT code (576 atoms): 123 s on one H100.", "dielectric-dependent r²SCAN hybrid single point of the defect in the dipole's cell, with a search for lower electronic states, in our DFT code (577 atoms): 164 s on one H100.", "dielectric-dependent r²SCAN hybrid single point of the host alone in the dipole's cell, with a search for lower electronic states, in our DFT code (576 atoms): 146 s on one H200.", "r²SCAN relaxation of the host alone in the perfect supercell, with a search for lower electronic states, in our DFT code (576 atoms): 46 s on one H100.", "r²SCAN relaxation of the defect in the perfect supercell, with a search for lower electronic states, in our DFT code, 3 runs (577 atoms): 55 to 107 s each on one H100.", "r²SCAN relaxation of the defect in the perfect supercell, with a search for lower electronic states, in our DFT code, 7 runs (577 atoms): 47 to 92 s each on one H200.", "HSE06 single point of the defect in the perfect supercell, with a search for lower electronic states, in our DFT code (577 atoms): 110 s on one H200.", "HSE06 single point of the host alone in the perfect supercell, with a search for lower electronic states, in our DFT code (576 atoms): 111 s on one H200.", "HSE06 single point of the defect in the perfect supercell, with a search for lower electronic states, in our DFT code (577 atoms): 122 s on one H100.", "dielectric-dependent r²SCAN hybrid single point of the defect in the perfect supercell, with a search for lower electronic states, in our DFT code (577 atoms): 163 s on one H100.", "dielectric-dependent r²SCAN hybrid single point of the host alone in the perfect supercell, with a search for lower electronic states, in our DFT code (576 atoms): 148 s on one H200."]}